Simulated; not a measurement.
{"formula": "HoCd2", "space_group": "P6/mmm", "property": "optical response and colour of a metal", "method": {"name": "r²SCAN", "program": "our DFT code", "known_error": "In our tests on 21 metals, its reflectance near 633 nm missed the measured one by 4 percentage points in the median, but by 19 to 28 in copper, TiN and AuAl₂, and in an earlier test by 38 in VN."}, "notes": ["The spectrum is that of independent particles, without local fields or spin–orbit coupling. The free electrons' damping isn't calculated, but taken as 0.1 eV. The transitions between bands are smeared by 0.1 eV, and their lifetimes, which would smooth peaks and dips, are left out.", "A reflectance is a flat surface's at normal incidence, and the colour is that of its mirror reflection in daylight. They and ε are means over polarisations. The film is free-standing and has that mean ε, and the sunlight is AM1.5G. The sphere is far smaller than the wavelength, and a value for a range is a mean over photon energy. The dip is the lowest clear local minimum from 390 to 750 nm, and its place is only rough.", "The 4f electrons of Ho are held in the core, so every transition from or to them is missing.", "The lowest plasmon is taken as the first energy at which ε₁ rises through zero with an ε₂ under 2, or under 5 if that zero is sharp. The strongest peak of energy loss can lie far higher.", "The remaining notes are on the crystal's structure and ground state.", "Ho is calculated as trivalent, with its 4f electrons held in the core, so their moment and levels are left out. Its PAW file is pslibrary's, regenerated with an added f projector that was set by agreement with VASP."], "caution": "The crystal's structure or ground state is in some doubt; see the notes after the results.", "structure": {"cell": {"a": 4.887, "c": 3.447}, "sites": [["Ho", "1a", 0, 0, 0], ["Cd", "2d", "1/3", "2/3", 0.5]], "relaxed_in": "r²SCAN", "starting_structure": "a calculated one from the Materials Project"}, "values": {"unscreened_plasma_energy_of_free_electrons_eV": 5.53, "least_unscreened_plasma_energy_over_polarisations_eV": 4.84, "polarisation_of_plasmon_and_onset": "along c", "lowest_plasmon_eV": 7.52, "interband_onset_eV": null, "reflectance_percent": {"450 nm": 43, "550 nm": 47, "633 nm": 59, "650 nm": 60}, "permittivity_at_633_nm": {"ε1": -7.7, "ε2": 12}, "dip_in_reflectance": {"wavelength_nm": 490, "reflectance_percent": 41}, "interband_ε2": {"0.5 eV": 18, "0.75 eV": 16, "1 eV": 19, "1.25 eV": 19, "1.5 eV": 21, "2 eV": 11, "3 eV": 11, "5 eV": 6.7}, "plasmonic_quality_−ε1/ε2_at_633_nm": 0.63, "colour_CIELAB": {"L*": 75, "a*": 8, "b*": 7, "C*": 11}, "sunlight_absorbed_by_an_opaque_piece_percent": 41, "daylight_through_a_10_nm_film_percent": 44, "width_of_hyperbolic_range_eV": 0.0, "absorption_of_a_small_sphere_in_water_um2_per_um3": {"400 to 700 nm": 22, "700 to 1350 nm": 6.6}, "mean_interband_ε2_from_800_to_2500_nm": 18}, "ground_state": {"method": "r²SCAN", "program": "our DFT code", "energy_above_hull_meV_per_atom": 0, "magnetic_order_without_4f_moments": "none"}, "notes_on_the_results": {"notes": ["The free electrons' plasma energy is 5.53 eV (4.8 across c and 6.7 along c). The plasmon is given for light polarised along c, where the crystal conducts best. That polarisation's ε₁ first rises through zero at 3.90 eV, but with an ε₂ of 6.2 that is too damped to count as a plasmon. The lowest zero that is sharp, or has little loss, is the plasmon at 7.52 eV. By axis, the lowest plasmons are: none under 8 eV (a zero at 2.23 eV is too damped) across c and 7.52 eV (a zero at 3.90 eV is too damped) along c.", "Up to 8 eV, the mean ε₂ of the transitions between bands has local peaks of 21 at 1.5 eV and 12 at 3.2 eV. For light polarised along c, the ε₂ of the transitions between bands is already over 1 at 0.3 eV, the lowest energy that is looked at, so no onset is given. A clear window, in which it stays under 1 just above the plasmon, is looked for only where the plasmon lies under 5 eV.", "At 633 nm, by axis, ε is −3.7 + 10i across c and −16 + 16i along c. Depending on the polarisation, it reflects 52% across c and 73% along c, a contrast of 21 points.", "The absorption of a small sphere of it in water has no strong, clear peak between 0.5 and 5 eV, but rises to 72 μm² per μm³ by 5 eV. The sphere's plasmon needs ε₁ near −3.5 and a small ε₂.", "From 2.23 eV to 3.44 eV, ε₁ is negative for one polarisation and positive for another, and that is the widest of several such stretches. But to count as hyperbolic it has to be larger in size than ε₂ in both, and no such range is 0.05 eV wide. Within that stretch it comes nearest at 2.64 eV, where ε is 5.4 + 9.4i across c and −5.2 + 7.3i along c.", "The remaining notes are on the crystal's structure and ground state.", "Learned potentials relaxed some other structures of this formula and put them higher, and DFT didn't calculate them, so one may still be lower."]}, "run_times": {"this_property": ["Our DFT code, r²SCAN single point with independent-particle optics (3 atoms, 1,053 k-points, 26 empty bands): 7.2 min on 4 vCPUs (AMD EPYC)."]}}